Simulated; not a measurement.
{"material": "C2/m Al₂O₃(100) on P6₃/mmc Ru(10-10)", "what": "A dielectric film's permittivity, and the inverse capacitance of its ideal interface, calculated in r²SCAN+rVV10", "check_against_measurements": "The interface capacitance from this method failed its check against measurements, so it is only an ideal, abrupt interface's and shouldn't be taken for a real device's. On six measured capacitors it did worse than guessing, being about 60 m²/F too low for two of amorphous Al₂O₃, for which sapphire stood in, and from 7 too low to 9 too high for the others. The permittivities were far better than guessing, but also missed the bars that were set beforehand: the static one through a few crystals with soft modes, and the electronic one narrowly.", "cell": {"method": "Both lattices are from r²SCAN+rVV10 in VASP, and the electrode is strained to fit the film. This is the pair's smallest fit, whose faces needn't be those that would grow. The learned potential PET-MAD, with D3's dispersion, relaxed 32 placings and chose the endings and how the two lie. r²SCAN+rVV10 in our DFT code then relaxed the stack to 0.01 eV/Å, within any symmetry that it nearly had, and with the electrode's last 3 Å held where that potential left it. The DFT runs have no spin. It wasn't searched for unstable modes, and nothing tests whether the two would react.", "film": {"bulk_lattice_lengths_A": [11.754, 2.903, 5.61], "atoms": 120, "thickness_between_outer_atoms_A": 21.0, "plane_at_the_interface_before_relaxing": "3 Al and 6 O"}, "electrode": {"bulk_lattice_lengths_A": [2.699, 2.699, 4.267], "atoms": 40, "thickness_between_outer_atoms_A": 9.7, "plane_at_the_interface_before_relaxing": "4 Ru", "strain_in_the_plane": "+3.9% and +2.1%"}, "shortest_distance_across": "2.26 Å, from the electrode's Ru to the film's O"}, "definitions": "The permittivity is along the film's normal. For a film of thickness t, 1/C per area is t/(ε ε₀) plus this one interface's inverse capacitance, and a capacitor's other interface adds its own. t counts from where the film would begin if all its atoms had the density of its middle, and each Å by which that plane is moved into the film adds 11.29/ε m²/F. A negative value only means that the film acts thinner than t. The added oxide thickness is the same quantity in Å of SiO₂. The electrode's imperfect screening is included. A small part of that, the Fermi level's rise within its bands, was worked out from its levels outside the program. Here t counts from 1.27 Å above the electrode's highest atom. Our DFT code's own output counts t from the input's dielectric_boundary, midway between the two sides, and lacks that small part, so it prints another value.", "with_relaxed_ions": {"method": "r²SCAN+rVV10, on 5×3 k-points with 0.15 eV of Gaussian smearing. A charged sheet over the film draws in 3×10¹² electrons per cm², and the values come from a straight line through the potential's change in the film. The ions relax in its field, at 0 K, with the film free along its normal and in shear but clamped in its plane. Constant forces cancel those that the first relaxation left.", "program": "Our DFT code (PAW, 500 eV)", "known_error": "The permittivity was a median of 4% from measurements at room temperature, on 39 crystals, but four of the five measured above 30 came out 18 to 110% too high. The inverse capacitance failed its check, and in trials on about 40 stacks a thicker film, a tighter relaxation or an electrode's finer k-mesh moved it by up to 0.8 m²/F, but for one that then fell into another structure.", "errors_from_the_lines_bend_and_any_leak_alone": {"permittivity": 0.03, "inverse_capacitance_m2_per_F": 0.05}, "static_permittivity": 8.11, "inverse_interface_capacitance_m2_per_F": -0.2, "added_oxide_thickness_A": -0.1}, "with_frozen_ions": {"method": "r²SCAN+rVV10, on 5×3 k-points with 0.15 eV of Gaussian smearing. A charged sheet over the film draws in 3×10¹² electrons per cm², and the values come from a straight line through the potential's change in the film. The ions are frozen.", "program": "Our DFT code (PAW, 500 eV)", "known_error": "The permittivity was 5% too high on average, against 36 measured crystals. This inverse capacitance wasn't compared with measurements. A k-mesh twice as fine moved it by up to 0.3 m²/F on ten electrodes. VASP repeated it within 0.5 on five of the six stacks that had a value in both codes.", "errors_from_the_lines_bend_and_any_leak_alone": {"permittivity": 0.02, "inverse_capacitance_m2_per_F": 0.2}, "electronic_permittivity": 3.02, "inverse_interface_capacitance_m2_per_F": -0.1, "added_oxide_thickness_A": -0.1}, "bulk_crystal": {"method": "The dielectric response of the film's bulk crystal in r²SCAN+rVV10, along the film's normal, at 0 K and in a fixed cell", "program": "our DFT code", "known_error": "Against measurements, the electronic value was 5% too high on average (41 crystals). The static one was a median of 5% off (43), but up to 60% too high where a mode is soft, and over three times too high in rutile.", "pressure_at_this_lattice_GPa": 0.7, "static_permittivity": 8.03, "electronic_permittivity": 3.01}, "structure": {"about": "As relaxed above. The first 120 atoms are the film's.", "cell_in_the_plane_A": [[0.0, 5.61], [-8.709, 0.0]], "symbols": "O O Al Al O O Al Al O O O O Al Al O O Al Al O O O O Al Al O O Al Al O O O O Al Al O O Al Al O O O O Al Al O O Al Al O O O O Al Al O O Al Al O O O O Al Al O O Al Al O O O O Al Al O O Al Al O O O O Al Al O O Al Al O O O O Al Al O O Al Al O O O O Al Al O O Al Al O O O O Al Al O O Al Al O O Ru Ru Ru Ru Ru Ru Ru Ru Ru Ru Ru Ru Ru Ru Ru Ru Ru Ru Ru Ru Ru Ru Ru Ru Ru Ru Ru Ru Ru Ru Ru Ru Ru Ru Ru Ru Ru Ru Ru Ru", "positions_A": "-4.35 1.15 38.88; -4.35 4.32 38.86; -5.80 5.55 38.63; -4.35 2.73 38.05; -5.80 2.71 37.03; -5.80 5.57 36.81; -4.35 5.54 35.84; -5.80 2.81 35.15; -4.35 3.97 35.07; -4.35 1.47 34.96; -5.80 2.64 33.20; -2.90 0.11 33.08; -4.35 1.30 33.03; -5.80 4.17 32.27; -4.35 4.12 31.28; -4.35 1.41 31.17; -5.80 1.37 30.18; -4.35 4.24 29.42; -5.80 5.42 29.38; -2.90 2.89 29.24; -4.35 4.07 27.49; -4.35 1.54 27.35; -5.80 2.72 27.31; -4.35 5.60 26.54; -5.80 5.55 25.56; -5.80 2.84 25.45; -4.35 2.80 24.47; -5.80 0.06 23.70; -4.35 1.24 23.66; -4.35 4.32 23.53; -5.78 5.50 21.77; -2.92 2.96 21.65; -4.35 4.15 21.59; -5.77 1.42 20.83; -4.35 1.39 19.79; -4.35 4.24 19.69; -2.89 4.22 18.73; -4.35 1.41 17.87; -2.86 2.66 17.85; -2.86 0.16 17.83; -1.45 1.15 38.88; -1.45 4.32 38.86; -2.90 5.55 38.63; -1.45 2.73 38.05; -2.90 2.71 37.03; -2.90 5.57 36.81; -1.45 5.54 35.84; -2.90 2.81 35.15; -1.45 3.97 35.07; -1.45 1.47 34.96; -2.90 2.64 33.20; 0.00 0.11 33.08; -1.45 1.30 33.03; -2.90 4.17 32.27; -1.45 4.12 31.28; -1.45 1.41 31.17; -2.90 1.37 30.18; -1.45 4.24 29.42; -2.90 5.42 29.38; 0.00 2.89 29.24; -1.45 4.07 27.49; -1.45 1.54 27.35; -2.90 2.72 27.31; -1.45 5.60 26.54; -2.90 5.55 25.56; -2.90 2.84 25.45; -1.45 2.79 24.47; -2.90 0.06 23.70; -1.45 1.24 23.66; -1.45 4.32 23.53; -2.92 5.50 21.77; -8.70 2.97 21.65; -1.45 4.14 21.60; -2.92 1.42 20.83; -1.47 1.38 19.89; -1.47 4.24 19.75; -8.70 4.22 18.79; -1.39 1.41 18.05; -8.70 2.65 18.02; -8.70 0.17 17.99; -7.25 1.15 38.88; -7.25 4.32 38.86; -8.70 5.55 38.63; -7.25 2.73 38.05; -8.70 2.71 37.03; -8.70 5.57 36.81; -7.25 5.54 35.84; -8.70 2.81 35.15; -7.25 3.97 35.07; -7.25 1.47 34.96; -8.70 2.64 33.20; -5.80 0.11 33.08; -7.25 1.30 33.03; 0.00 4.17 32.27; -7.25 4.12 31.28; -7.25 1.41 31.17; 0.00 1.37 30.18; -7.25 4.24 29.42; 0.00 5.42 29.38; -5.80 2.89 29.24; -7.25 4.07 27.49; -7.25 1.54 27.35; 0.00 2.72 27.31; -7.25 5.60 26.54; 0.00 5.54 25.56; 0.00 2.84 25.45; -7.25 2.79 24.47; 0.00 0.06 23.70; -7.25 1.24 23.66; -7.25 4.32 23.53; -8.70 5.49 21.77; -5.78 2.96 21.65; -7.25 4.14 21.60; -8.70 1.41 20.85; -7.23 1.38 19.89; -7.23 4.24 19.75; -5.81 4.22 18.73; -7.31 1.41 18.05; -5.84 2.66 17.85; -5.84 0.16 17.83; -4.35 1.40 6.00; -6.53 5.61 6.61; -4.35 5.61 8.13; -6.53 4.21 8.87; -4.35 1.40 10.45; -6.53 0.00 11.16; -4.35 5.59 12.74; -6.53 4.21 13.49; -4.35 1.41 14.96; -6.47 5.61 15.67; -8.70 1.40 6.00; -2.17 5.61 6.61; -8.70 5.61 8.13; -2.17 4.21 8.87; -8.70 1.40 10.45; -2.17 0.00 11.16; -8.70 0.00 12.78; -2.17 4.21 13.49; -8.70 1.41 15.01; -2.23 5.61 15.67; -4.35 4.20 6.00; -6.53 2.80 6.61; -4.35 2.80 8.13; -6.53 1.40 8.87; -4.35 4.21 10.45; -6.53 2.81 11.16; -4.35 2.82 12.74; -6.52 1.40 13.50; -4.35 4.21 14.95; -6.46 2.81 15.68; -8.70 4.20 6.00; -2.17 2.80 6.61; -8.70 2.80 8.13; -2.17 1.40 8.87; -8.70 4.21 10.45; -2.17 2.81 11.16; -8.70 2.81 12.78; -2.17 1.40 13.50; -8.70 4.21 15.00; -2.23 2.81 15.68"}, "run_times": ["structure search with the learned potential PET-MAD and D3 (160 atoms): 288 s on 16 vCPUs (Intel Xeon).", "r²SCAN+rVV10 relaxation of the stack in our DFT code (160 atoms): 477 s on 16 vCPUs (AMD EPYC).", "r²SCAN+rVV10 gating of the stack with frozen ions in our DFT code (160 atoms): 616 s on 16 vCPUs (AMD EPYC).", "r²SCAN+rVV10 gating of the stack with relaxed ions in our DFT code (160 atoms): 1,275 s on 32 vCPUs (AMD EPYC).", "r²SCAN+rVV10 dielectric response of the bulk crystal in our DFT code (10 atoms): 61 s on 16 vCPUs (AMD EPYC)."]}